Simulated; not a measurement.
{"formula": "Ca2ZnO3", "space_group": "Cmc2_1", "property": "spontaneous polarisation and its reversal", "method": {"name": "r²SCAN, by the Berry phase along a path from a relaxed non-polar structure, at 0 K", "program": "The DFT code, with our own scripts for that structure, the path, the branch and the barrier", "known_error": "In our tests on 22 ferroelectric phases, the polarisation at 0 K was typically 28% from the one measured at finite temperature and usually too high, by half or more in all five with barriers under 5 meV per atom. At worst it was 6.6 times the measured one in SrBi₂Ta₂O₉ and 3.5 times in Sn₂P₂S₆, or 1.9 and 2.3 times other published values, which we took up only after seeing those misses. No measurement tests the barrier or the field."}, "notes": ["The polarisation is the change from the reference, a non-polar structure halfway to the reversed crystal, on the one branch that the Berry phase follows over 6 points of a path from there to the crystal, which are interpolated and not relaxed. It is the charge that this route carries, and one that moves other atoms, or turns whole molecules, can give another size or the opposite sign.", "The reference was relaxed with its symmetry held, and is given with its own axes, origin and order of sites.", "The shifts of the crystal's sites run from the reference to the crystal, and are measured from the mean of the O atoms.", "The reference is the top of the path. Another route could be easier.", "The ideal field comes from the path's steepest slope of the energy against the polarisation, with the whole crystal turning over at once. Real crystals switch at far lower fields, by moving the walls between domains, if they don't break down first.", "Of four far references that were found, DFT was given only the two that a learned potential, PET-OMat, chose after relaxing each itself. No value here is the potential's.", "The remaining notes are on the crystal's structure and ground state.", "The gap in r²SCAN is typically 20 to 30% too narrow, by our tests."], "caution": "Some of these results are doubtful; see the notes after them.", "values": {"spontaneous_polarisation_μC_per_cm2": 19.9, "switching_barrier_upper_bound_meV_per_atom": 8.1, "polar_well_depth_upper_bound_meV_per_atom": 8.1, "ideal_switching_field_upper_bound_MV_per_cm": 6.9, "its_components_along_the_axes_μC_per_cm2": {"c": -19.9}, "quanta_between_branches_μC_per_cm2": {"c": 43.9}, "shifts_along_the_polarisation_Å": {"Ca": 0.11, "Zn": 0.26, "O1": -0.13, "O2": 0.07}, "reference_band_gap_eV": 2.86, "reference_energy_above_the_crystal_meV_per_atom": 8.1, "reference_structure": {"space_group": "Cmcm", "cell": {"a": 11.266, "b": 6.548, "c": 4.731}, "sites": [["Ca", "8g", 0.1602, 0.1756, 0.25], ["Zn", "4c", 0, 0.6607, 0.25], ["O", "4c", 0, 0.3654, 0.25], ["O", "8g", 0.1531, 0.8228, 0.25]]}}, "structure": {"cell": {"a": 11.246, "b": 6.483, "c": 4.83}, "sites": [["Ca", "8b", 0.1601, 0.1772, 0], ["Zn", "4a", 0, 0.3382, 0.4701], ["O", "4a", 0, 0.3683, 0.051], ["O", "8b", 0.1536, 0.1766, 0.5095]], "relaxed_in": "r²SCAN", "starting_structure": "a calculated one from the Alexandria database"}, "ground_state": {"method": "r²SCAN", "program": "dft", "energy_above_hull_meV_per_atom": 100, "magnetic_order": "none"}, "notes_on_the_results": {"notes": ["The path has a gap at every point that was calculated.", "The search went on to far references, which take a large shear, or a shift of over 1.2 Å for some atom or 0.56 Å as a root mean square. Their paths' values are printed only for comparison, since a real crystal may well not switch by so long a route.", "A far one, in space group C2/c, lies 534 meV per atom above the crystal. Its unrelaxed path's barrier is 534 meV per atom, and it carries 68.0 μC/cm².", "A far one, in space group P2_1/c, lies 700 meV per atom above the crystal. Its unrelaxed path's barrier is 700 meV per atom, and it carries 19.9 μC/cm²."]}, "run_times": {"this_property": ["r²SCAN relaxation, 4 runs (12 atoms, 48 k-points): from 8 s (2 steps) to 26 s (11 steps) on 4 vCPUs (AMD EPYC), summing to 60 s.", "r²SCAN relaxation (12 atoms, 96 k-points, 3 steps): 9 s on 16 vCPUs (AMD EPYC).", "r²SCAN single point, 3 runs (12 atoms): from 14 s (252 k-points) to 17 s (200 k-points) on 4 vCPUs (AMD EPYC), summing to 47 s.", "r²SCAN single point with band energies, 4 runs (12 atoms): from 7 s (48 k-points, bands at 5 k-points) to 16 s (48 k-points, bands at 77 k-points) on 4 vCPUs (AMD EPYC), summing to 47 s.", "r²SCAN single point with band energies, 2 runs (12 atoms): 8 s (48 k-points, bands at 108 k-points) and 10 s (120 k-points, bands at 202 k-points) on 16 vCPUs (AMD EPYC).", "r²SCAN single point with Berry-phase polarisation, 18 runs (12 atoms): from 18 s (96 k-points) to 1.9 min (252 k-points) on 4 vCPUs (AMD EPYC), summing to 16 min.", "r²SCAN single point with Berry-phase polarisation, 10 runs (12 atoms, 441 k-points): 28 to 44 s each on 16 vCPUs (AMD EPYC), summing to 6.3 min.", "The learned potential PET-OMat, screening of polarisation-switching paths (12 atoms, 4 paths): 16 s on 4 vCPUs (Intel Xeon).", "Together these used 3.1 vCPU-hours."]}}